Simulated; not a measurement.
{"material": "amorphous Hf₀.₆Mg₀.₄O₁.₆ on 4H-SiC", "family": "amorphous insulators on GaN and silicon carbide", "design": {"channel": "4H-SiC", "host": "Hf", "guest": "Mg", "share": 0.4, "nitrogen": 0}, "what": "one periodic stack of amorphous Hf₀.₆Mg₀.₄O₁.₆ and 4H-SiC(0001), with two interfaces", "formula": "Hf24Mg16C120H24O76Si120", "method": "Quenched from the melt with the learned potential PET-MAD, and partly relaxed in r²SCAN with the channel's inner planes held. The barriers use this stack's line-up, HSE06 edges for the channel, and dielectric-dependent PBE0 edges for the vibrating glass. The channel is two mirrored halves, whose backs are capped with hydrogen and face each other across a gap.", "check_against_measurements": {"summary": "Barriers for holes were compared with 18 photoemission values from three groups, mostly of simple oxides on GaN. A change of insulator within one group's values was 0.63 eV off, against 1.03 eV for predicting no change, but among the metal oxides alone it was hardly better than predicting no change. Barriers for electrons failed the same check (1.6 eV off, no better than no change), and oxynitrides, the interface's own dipole and the other properties are unchecked.", "properties": {"barrier for holes": {"bar": "missed, with an error in a change of 0.63 eV, where 0.5 was allowed and predicting no change gives 1.03", "least_change_taken_as_resolved": "0.65 eV"}}, "failed": {"barrier for electrons": "an error in a change of 1.63 eV, against a bar of 0.50 and 1.60 for predicting no change"}}, "known_limit": "Against 12 measured cases on GaN and SiC, ten of this method's conduction edges were within about 0.8 eV, as often high as low. MgO's was about 3 eV too low, and that of an oxide of Al and Ti 1.5 eV too high. So a change in the barrier for electrons between insulators was no better than predicting none.", "caveats": ["By our own rule, a cell is partly crystallised if its cations' strongest Bragg peak is over half a perfect crystal's. Glassy ones have 0.15 to 0.4 of it, and some lie between.", "The hybrid's gaps of these glasses can miss those of real films by about 2 eV either way. Silica's is 9.9 eV against a measured 8.9 (Afanas'ev and Stesmans, 2000), and MgO's barriers on GaN are 2.3 eV for holes and 0.1 for electrons, against a measured 1.2 and 2.8 (Supardan and colleagues, 2019)."], "against_photoemission": "This very pair wasn't compared. In the check's HfO₂ on 4H-SiC, the insulator's conduction edge over the channel's valence edge is 0.23 eV above one group's measured value, and the barrier for holes is 0.57 eV above one group's measured value. This design may miss by another amount.", "quench_ps": 13.8, "partly_crystallised": false, "strongest_bragg_peak_of_the_cations": 0.256, "barriers_ev": {"electrons": 0.9, "holes": 2.202}, "r2scan_gap_at_one_k_point_ev": 2.779, "largest_force_left_ev_angstrom": 0.063, "structure_from_learned_potential": {"lattice_angstrom": [[9.228, 5.328, 0.0], [-9.228, 5.328, 0.0], [0.0, 0.0, 45.88]], "sites_fractional": [["Si", 0.9915, 0.4955, 0.5977], ["Si", 0.1632, 0.8322, 0.5975], ["Si", 0.9955, 0.9971, 0.5974], ["Si", 0.1644, 0.3308, 0.5971], ["Si", 0.3327, 0.6675, 0.5986], ["Si", 0.3288, 0.1643, 0.5944], ["Si", 0.5006, 0.5004, 0.5979], ["Si", 0.6624, 0.8325, 0.5981], ["Si", 0.4946, 0.9978, 0.5978], ["Si", 0.6641, 0.331, 0.5981], ["Si", 0.8293, 0.6662, 0.5982], ["Si", 0.8289, 0.1645, 0.5975], ["C", 0.1627, 0.664, 0.5849], ["C", 0.3295, 0.9969, 0.5831], ["C", 0.1616, 0.1642, 0.5828], ["C", 0.332, 0.4996, 0.5847], ["C", 0.4969, 0.8331, 0.5839], ["C", 0.4984, 0.3329, 0.5837], ["C", 0.6641, 0.6666, 0.5838], ["C", 0.83, 0.9987, 0.584], ["C", 0.6626, 0.1637, 0.5841], ["C", 0.8288, 0.499, 0.5838], ["C", 0.9977, 0.832, 0.5839], ["C", 0.9971, 0.3316, 0.5841], ["Si", 0.1659, 0.6662, 0.543], ["Si", 0.3327, 0.9989, 0.5421], ["Si", 0.1653, 0.1661, 0.542], ["Si", 0.3333, 0.5003, 0.5429], ["Si", 0.4995, 0.8333, 0.5427], ["Si", 0.5004, 0.3339, 0.5424], ["Si", 0.6661, 0.6666, 0.5427], ["Si", 0.8325, 0.9997, 0.5427], ["Si", 0.6659, 0.1659, 0.5427], ["Si", 0.8325, 0.5, 0.5427], ["Si", 0.9995, 0.833, 0.5426], ["Si", 0.9995, 0.333, 0.5426], ["C", 0.1667, 0.5, 0.5288], ["C", 0.3333, 0.8333, 0.5288], ["C", 0.1667, 1.0, 0.5288], ["C", 0.3333, 0.3333, 0.5288], ["C", 0.5, 0.6667, 0.5288], ["C", 0.5, 0.1667, 0.5288], ["C", 0.6667, 0.5, 0.5288], ["C", 0.8333, 0.8333, 0.5288], ["C", 0.6667, 1.0, 0.5288], ["C", 0.8333, 0.3333, 0.5288], ["C", 0.0, 0.6667, 0.5288], ["C", 0.0, 0.1667, 0.5288], ["Si", 0.1667, 0.5, 0.4875], ["Si", 0.3333, 0.8333, 0.4875], ["Si", 0.1667, 1.0, 0.4875], ["Si", 0.3333, 0.3333, 0.4875], ["Si", 0.5, 0.6667, 0.4875], ["Si", 0.5, 0.1667, 0.4875], ["Si", 0.6667, 0.5, 0.4875], ["Si", 0.8333, 0.8333, 0.4875], ["Si", 0.6667, 1.0, 0.4875], ["Si", 0.8333, 0.3333, 0.4875], ["Si", 0.0, 0.6667, 0.4875], ["Si", 0.0, 0.1667, 0.4875], ["C", 0.1667, 0.6667, 0.4738], ["C", 0.3333, 0.0, 0.4738], ["C", 0.1667, 0.1667, 0.4738], ["C", 0.3333, 0.5, 0.4738], ["C", 0.5, 0.8333, 0.4738], ["C", 0.5, 0.3333, 0.4738], ["C", 0.6667, 0.6667, 0.4738], ["C", 0.8333, 0.0, 0.4738], ["C", 0.6667, 0.1667, 0.4738], ["C", 0.8333, 0.5, 0.4738], ["C", 0.0, 0.8333, 0.4738], ["C", 0.0, 0.3333, 0.4738], ["Si", 0.1667, 0.6667, 0.4327], ["Si", 0.3333, 0.0, 0.4327], ["Si", 0.1667, 0.1667, 0.4327], ["Si", 0.3333, 0.5, 0.4327], ["Si", 0.5, 0.8333, 0.4327], ["Si", 0.5, 0.3333, 0.4327], ["Si", 0.6667, 0.6667, 0.4327], ["Si", 0.8333, 0.0, 0.4327], ["Si", 0.6667, 0.1667, 0.4327], ["Si", 0.8333, 0.5, 0.4327], ["Si", 0.0, 0.8333, 0.4327], ["Si", 0.0, 0.3333, 0.4327], ["C", 1.0, 0.5, 0.4191], ["C", 0.1667, 0.8333, 0.4191], ["C", 0.0, 0.0, 0.4191], ["C", 0.1667, 0.3333, 0.4191], ["C", 0.3333, 0.6667, 0.4191], ["C", 0.3333, 0.1667, 0.4191], ["C", 0.5, 0.5, 0.4191], ["C", 0.6667, 0.8333, 0.4191], ["C", 0.5, 1.0, 0.4191], ["C", 0.6667, 0.3333, 0.4191], ["C", 0.8333, 0.6667, 0.4191], ["C", 0.8333, 0.1667, 0.4191], ["Si", 1.0, 0.5, 0.3778], ["Si", 0.1667, 0.8333, 0.3778], ["Si", 0.0, 0.0, 0.3778], ["Si", 0.1667, 0.3333, 0.3778], ["Si", 0.3333, 0.6667, 0.3778], ["Si", 0.3333, 0.1667, 0.3778], ["Si", 0.5, 0.5, 0.3778], ["Si", 0.6667, 0.8333, 0.3778], ["Si", 0.5, 1.0, 0.3778], ["Si", 0.6667, 0.3333, 0.3778], ["Si", 0.8333, 0.6667, 0.3778], ["Si", 0.8333, 0.1667, 0.3778], ["C", 0.1667, 0.6667, 0.364], ["C", 0.3333, 0.0, 0.364], ["C", 0.1667, 0.1667, 0.364], ["C", 0.3333, 0.5, 0.364], ["C", 0.5, 0.8333, 0.364], ["C", 0.5, 0.3333, 0.364], ["C", 0.6667, 0.6667, 0.364], ["C", 0.8333, 0.0, 0.364], ["C", 0.6667, 0.1667, 0.364], ["C", 0.8333, 0.5, 0.364], ["C", 0.0, 0.8333, 0.364], ["C", 0.0, 0.3333, 0.364], ["H", 0.1667, 0.6667, 0.3407], ["H", 0.3333, 0.0, 0.3407], ["H", 0.1667, 0.1667, 0.3407], ["H", 0.3333, 0.5, 0.3407], ["H", 0.5, 0.8333, 0.3407], ["H", 0.5, 0.3333, 0.3407], ["H", 0.6667, 0.6667, 0.3407], ["H", 0.8333, 0.0, 0.3407], ["H", 0.6667, 0.1667, 0.3407], ["H", 0.8333, 0.5, 0.3407], ["H", 0.0, 0.8333, 0.3407], ["H", 0.0, 0.3333, 0.3407], ["Si", 0.0027, 0.5047, 0.999], ["Si", 0.1682, 0.8359, 0.9995], ["Si", 0.0025, 0.004, 0.0001], ["Si", 0.1671, 0.3362, 0.0007], ["Si", 0.3372, 0.6727, 0.0002], ["Si", 0.3367, 0.1728, 0.0005], ["Si", 0.5023, 0.5054, 0.0008], ["Si", 0.6716, 0.8398, 0.0011], ["Si", 0.5038, 0.0064, 0.999], ["Si", 0.668, 0.3357, 0.9992], ["Si", 0.8373, 0.6688, 0.9987], ["Si", 0.8341, 0.1697, 0.0001], ["C", 0.1691, 0.6704, 0.0134], ["C", 0.335, 0.0037, 0.0129], ["C", 0.1688, 0.1704, 0.0138], ["C", 0.334, 0.5036, 0.0137], ["C", 0.5028, 0.8388, 0.0136], ["C", 0.5024, 0.3381, 0.0136], ["C", 0.6707, 0.6703, 0.0132], ["C", 0.8375, 0.0049, 0.0141], ["C", 0.6683, 0.1697, 0.0136], ["C", 0.8352, 0.502, 0.0129], ["C", 0.0021, 0.8366, 0.0131], ["C", 0.0013, 0.3373, 0.0133], ["Si", 0.1669, 0.6673, 0.0547], ["Si", 0.3336, 0.0004, 0.0546], ["Si", 0.167, 0.1671, 0.0551], ["Si", 0.3333, 0.5006, 0.055], ["Si", 0.5003, 0.8346, 0.0548], ["Si", 0.5005, 0.3341, 0.0549], ["Si", 0.6677, 0.6671, 0.0547], ["Si", 0.8341, 0.0008, 0.0551], ["Si", 0.6668, 0.167, 0.0547], ["Si", 0.8336, 0.5002, 0.0544], ["Si", 0.0002, 0.8337, 0.0546], ["Si", 0.0, 0.3342, 0.0547], ["C", 0.1667, 0.5, 0.0685], ["C", 0.3333, 0.8333, 0.0685], ["C", 0.1667, 1.0, 0.0685], ["C", 0.3333, 0.3333, 0.0685], ["C", 0.5, 0.6667, 0.0685], ["C", 0.5, 0.1667, 0.0685], ["C", 0.6667, 0.5, 0.0685], ["C", 0.8333, 0.8333, 0.0685], ["C", 0.6667, 1.0, 0.0685], ["C", 0.8333, 0.3333, 0.0685], ["C", 0.0, 0.6667, 0.0685], ["C", 0.0, 0.1667, 0.0685], ["Si", 0.1667, 0.5, 0.1098], ["Si", 0.3333, 0.8333, 0.1098], ["Si", 0.1667, 1.0, 0.1098], ["Si", 0.3333, 0.3333, 0.1098], ["Si", 0.5, 0.6667, 0.1098], ["Si", 0.5, 0.1667, 0.1098], ["Si", 0.6667, 0.5, 0.1098], ["Si", 0.8333, 0.8333, 0.1098], ["Si", 0.6667, 1.0, 0.1098], ["Si", 0.8333, 0.3333, 0.1098], ["Si", 0.0, 0.6667, 0.1098], ["Si", 0.0, 0.1667, 0.1098], ["C", 0.1667, 0.6667, 0.1235], ["C", 0.3333, 0.0, 0.1235], ["C", 0.1667, 0.1667, 0.1235], ["C", 0.3333, 0.5, 0.1235], ["C", 0.5, 0.8333, 0.1235], ["C", 0.5, 0.3333, 0.1235], ["C", 0.6667, 0.6667, 0.1235], ["C", 0.8333, 0.0, 0.1235], ["C", 0.6667, 0.1667, 0.1235], ["C", 0.8333, 0.5, 0.1235], ["C", 0.0, 0.8333, 0.1235], ["C", 0.0, 0.3333, 0.1235], ["Si", 0.1667, 0.6667, 0.1646], ["Si", 0.3333, 0.0, 0.1646], ["Si", 0.1667, 0.1667, 0.1646], ["Si", 0.3333, 0.5, 0.1646], ["Si", 0.5, 0.8333, 0.1646], ["Si", 0.5, 0.3333, 0.1646], ["Si", 0.6667, 0.6667, 0.1646], ["Si", 0.8333, 0.0, 0.1646], ["Si", 0.6667, 0.1667, 0.1646], ["Si", 0.8333, 0.5, 0.1646], ["Si", 0.0, 0.8333, 0.1646], ["Si", 0.0, 0.3333, 0.1646], ["C", 1.0, 0.5, 0.1782], ["C", 0.1667, 0.8333, 0.1782], ["C", 0.0, 0.0, 0.1782], ["C", 0.1667, 0.3333, 0.1782], ["C", 0.3333, 0.6667, 0.1782], ["C", 0.3333, 0.1667, 0.1782], ["C", 0.5, 0.5, 0.1782], ["C", 0.6667, 0.8333, 0.1782], ["C", 0.5, 1.0, 0.1782], ["C", 0.6667, 0.3333, 0.1782], ["C", 0.8333, 0.6667, 0.1782], ["C", 0.8333, 0.1667, 0.1782], ["Si", 1.0, 0.5, 0.2195], ["Si", 0.1667, 0.8333, 0.2195], ["Si", 0.0, 0.0, 0.2195], ["Si", 0.1667, 0.3333, 0.2195], ["Si", 0.3333, 0.6667, 0.2195], ["Si", 0.3333, 0.1667, 0.2195], ["Si", 0.5, 0.5, 0.2195], ["Si", 0.6667, 0.8333, 0.2195], ["Si", 0.5, 1.0, 0.2195], ["Si", 0.6667, 0.3333, 0.2195], ["Si", 0.8333, 0.6667, 0.2195], ["Si", 0.8333, 0.1667, 0.2195], ["C", 0.1667, 0.6667, 0.2333], ["C", 0.3333, 0.0, 0.2333], ["C", 0.1667, 0.1667, 0.2333], ["C", 0.3333, 0.5, 0.2333], ["C", 0.5, 0.8333, 0.2333], ["C", 0.5, 0.3333, 0.2333], ["C", 0.6667, 0.6667, 0.2333], ["C", 0.8333, 0.0, 0.2333], ["C", 0.6667, 0.1667, 0.2333], ["C", 0.8333, 0.5, 0.2333], ["C", 0.0, 0.8333, 0.2333], ["C", 0.0, 0.3333, 0.2333], ["H", 0.1667, 0.6667, 0.2566], ["H", 0.3333, 0.0, 0.2566], ["H", 0.1667, 0.1667, 0.2566], ["H", 0.3333, 0.5, 0.2566], ["H", 0.5, 0.8333, 0.2566], ["H", 0.5, 0.3333, 0.2566], ["H", 0.6667, 0.6667, 0.2566], ["H", 0.8333, 0.0, 0.2566], ["H", 0.6667, 0.1667, 0.2566], ["H", 0.8333, 0.5, 0.2566], ["H", 0.0, 0.8333, 0.2566], ["H", 0.0, 0.3333, 0.2566], ["O", 0.1673, 0.3155, 0.6331], ["O", 0.4764, 0.9906, 0.6339], ["O", 0.1802, 0.3135, 0.8348], ["Hf", 0.0712, 0.1985, 0.8759], ["O", 0.3242, 0.2799, 0.7849], ["O", 0.854, 0.6677, 0.9633], ["O", 0.0033, 0.6718, 0.7411], ["O", 0.9028, 0.0332, 0.8982], ["Hf", 0.343, 0.3453, 0.9363], ["O", 0.7733, 0.68, 0.8594], ["Mg", 0.8636, 0.8313, 0.8911], ["O", 0.6523, 0.3959, 0.859], ["Hf", 0.9684, 0.148, 0.9367], ["O", 0.0132, 0.0173, 0.964], ["Hf", 0.9839, 0.154, 0.6608], ["O", 0.0163, 0.5178, 0.9631], ["Hf", 0.551, 0.3702, 0.7703], ["O", 0.5891, 0.4755, 0.7324], ["O", 0.8658, 0.5154, 0.904], ["Mg", 0.8224, 0.6103, 0.7176], ["O", 0.6524, 0.8291, 0.6335], ["O", 0.3059, 0.8533, 0.8647], ["O", 0.0436, 0.3218, 0.9106], ["O", 0.658, 0.1728, 0.691], ["O", 0.4492, 0.5702, 0.8652], ["O", 0.3453, 0.6797, 0.9641], ["Hf", 0.5467, 0.0415, 0.7238], ["O", 0.9273, 0.8981, 0.745], ["O", 0.5659, 0.4851, 0.8092], ["O", 0.3706, 0.8413, 0.7426], ["O", 0.7567, 0.4446, 0.7821], ["O", 0.3972, 0.9189, 0.6896], ["Mg", 0.1676, 0.4536, 0.7023], ["Hf", 0.2046, 0.3685, 0.7688], ["Hf", 0.2001, 0.798, 0.7164], ["O", 0.1503, 0.0739, 0.8603], ["O", 0.3456, 0.5199, 0.9178], ["O", 0.1305, 0.2354, 0.7356], ["Hf", 0.7724, 0.5634, 0.8229], ["O", 0.1555, 0.6291, 0.6924], ["Mg", 0.6682, 0.6826, 0.6577], ["O", 0.9031, 0.0244, 0.6954], ["O", 0.8348, 0.1706, 0.6336], ["O", 0.1741, 0.1774, 0.9161], ["Hf", 0.3433, 0.3318, 0.6594], ["Hf", 0.4254, 0.7232, 0.7688], ["O", 0.8805, 0.7433, 0.8004], ["Hf", 0.7441, 0.8622, 0.7202], ["Mg", 0.2167, 0.9586, 0.8836], ["Mg", 0.1601, 0.4952, 0.9389], ["O", 0.6746, 0.198, 0.9022], ["O", 0.5386, 0.203, 0.7453], ["Hf", 0.8119, 0.3334, 0.6642], ["Hf", 0.5397, 0.1828, 0.9322], ["O", 0.0269, 0.3747, 0.7842], ["O", 0.6722, 0.3255, 0.6332], ["Hf", 0.0592, 0.4239, 0.8273], ["Mg", 0.499, 0.8318, 0.6587], ["Hf", 0.3253, 0.6818, 0.8834], ["Mg", 0.3423, 0.8493, 0.9393], ["O", 0.5002, 0.0138, 0.9631], ["Mg", 0.1534, 0.6465, 0.6508], ["Mg", 0.958, 0.5112, 0.7707], ["Hf", 0.2642, 0.8101, 0.8215], ["Hf", 0.8046, 0.3577, 0.8763], ["O", 0.9354, 0.2725, 0.8572], ["O", 0.2157, 0.6058, 0.8442], ["O", 0.5756, 0.7575, 0.691], ["O", 0.5022, 0.3505, 0.9126], ["O", 0.6735, 0.8435, 0.9656], ["O", 0.1957, 0.9678, 0.7421], ["O", 0.0384, 0.8424, 0.9101], ["O", 0.6912, 0.0025, 0.7378], ["O", 0.288, 0.5362, 0.7404], ["Hf", 0.092, 0.0509, 0.718], ["O", 0.3371, 0.1828, 0.9642], ["O", 0.323, 0.1589, 0.63], ["O", 0.8159, 0.7454, 0.6913], ["O", 0.1638, 0.3328, 0.964], ["O", 0.7882, 0.4572, 0.6922], ["O", 0.3461, 0.4645, 0.6878], ["O", 0.6791, 0.6874, 0.9123], ["O", 0.4796, 0.8144, 0.9114], ["O", 0.201, 0.9542, 0.8068], ["O", 0.4921, 0.5119, 0.9647], ["O", 0.1107, 0.6817, 0.7924], ["Mg", 0.5939, 0.3207, 0.7066], ["O", 0.1455, 0.9142, 0.6867], ["Hf", 0.987, 0.6588, 0.9335], ["Mg", 0.4776, 0.5781, 0.7177], ["O", 0.181, 0.6617, 0.9141], ["O", 0.1637, 0.8351, 0.6344], ["O", 0.1677, 0.834, 0.9632], ["O", 0.4261, 0.2198, 0.6814], ["O", 0.6547, 0.323, 0.9641], ["Hf", 0.3378, 0.0255, 0.6606], ["Hf", 0.0476, 0.8329, 0.7745], ["Hf", 0.5359, 0.702, 0.938], ["O", 0.343, 0.0214, 0.9182], ["O", 0.5882, 0.7189, 0.7504], ["O", 0.9817, 0.4905, 0.6336], ["O", 0.4411, 0.8488, 0.8028], ["O", 0.8394, 0.1673, 0.9646], ["O", 0.5046, 0.4985, 0.6341], ["Hf", 0.5985, 0.5301, 0.8821], ["O", 0.3335, 0.6776, 0.6343], ["O", 0.3254, 0.5491, 0.7952], ["Mg", 0.9744, 0.8271, 0.6585], ["O", 0.9898, 0.9947, 0.6334], ["Mg", 0.3945, 0.4832, 0.8265], ["Mg", 0.1691, 0.0029, 0.9406], ["Mg", 0.2196, 0.1414, 0.8201], ["O", 0.9871, 0.3223, 0.6811], ["O", 0.1626, 0.1704, 0.6794], ["O", 0.8269, 0.6775, 0.6334], ["O", 0.9074, 0.482, 0.836]]}, "structure_after_r2scan": {"lattice_angstrom": [[9.228, 5.328, 0.0], [-9.228, 5.328, 0.0], [0.0, 0.0, 45.88]], "sites_fractional": [["Si", 0.9944, 0.4945, 0.5976], ["Si", 0.1659, 0.8315, 0.5972], ["Si", 0.9979, 0.9958, 0.5972], ["Si", 0.1674, 0.3295, 0.5974], ["Si", 0.3358, 0.6663, 0.5984], ["Si", 0.3315, 0.163, 0.5945], ["Si", 0.5029, 0.4989, 0.5977], ["Si", 0.665, 0.831, 0.598], ["Si", 0.498, 0.9968, 0.5973], ["Si", 0.6673, 0.33, 0.5981], ["Si", 0.8318, 0.6649, 0.5979], ["Si", 0.8323, 0.1632, 0.5976], ["C", 0.1653, 0.6631, 0.5848], ["C", 0.3322, 0.9964, 0.583], ["C", 0.1642, 0.1632, 0.5829], ["C", 0.3341, 0.4983, 0.5847], ["C", 0.4996, 0.832, 0.5837], ["C", 0.5008, 0.3315, 0.5838], ["C", 0.6662, 0.6653, 0.5838], ["C", 0.8322, 0.9974, 0.5841], ["C", 0.6658, 0.1631, 0.5841], ["C", 0.8314, 0.498, 0.5838], ["C", 0.9999, 0.831, 0.5838], ["C", 1.0, 0.3307, 0.5843], ["Si", 0.1662, 0.6659, 0.543], ["Si", 0.333, 0.9988, 0.5421], ["Si", 0.1656, 0.1659, 0.5421], ["Si", 0.3336, 0.4999, 0.5429], ["Si", 0.5, 0.8331, 0.5427], ["Si", 0.5009, 0.3337, 0.5425], ["Si", 0.6664, 0.6663, 0.5427], ["Si", 0.8328, 0.9994, 0.5427], ["Si", 0.6665, 0.1658, 0.5428], ["Si", 0.8328, 0.4997, 0.5427], ["Si", 0.9999, 0.8329, 0.5426], ["Si", 0.0, 0.3328, 0.5427], ["C", 0.1667, 0.5, 0.5288], ["C", 0.3333, 0.8333, 0.5288], ["C", 0.1667, 1.0, 0.5288], ["C", 0.3333, 0.3333, 0.5288], ["C", 0.5, 0.6667, 0.5288], ["C", 0.5, 0.1667, 0.5288], ["C", 0.6667, 0.5, 0.5288], ["C", 0.8333, 0.8333, 0.5288], ["C", 0.6667, 1.0, 0.5288], ["C", 0.8333, 0.3333, 0.5288], ["C", 0.0, 0.6667, 0.5288], ["C", 0.0, 0.1667, 0.5288], ["Si", 0.1667, 0.5, 0.4875], ["Si", 0.3333, 0.8333, 0.4875], ["Si", 0.1667, 1.0, 0.4875], ["Si", 0.3333, 0.3333, 0.4875], ["Si", 0.5, 0.6667, 0.4875], ["Si", 0.5, 0.1667, 0.4875], ["Si", 0.6667, 0.5, 0.4875], ["Si", 0.8333, 0.8333, 0.4875], ["Si", 0.6667, 1.0, 0.4875], ["Si", 0.8333, 0.3333, 0.4875], ["Si", 0.0, 0.6667, 0.4875], ["Si", 0.0, 0.1667, 0.4875], ["C", 0.1667, 0.6667, 0.4738], ["C", 0.3333, 0.0, 0.4738], ["C", 0.1667, 0.1667, 0.4738], ["C", 0.3333, 0.5, 0.4738], ["C", 0.5, 0.8333, 0.4738], ["C", 0.5, 0.3333, 0.4738], ["C", 0.6667, 0.6667, 0.4738], ["C", 0.8333, 0.0, 0.4738], ["C", 0.6667, 0.1667, 0.4738], ["C", 0.8333, 0.5, 0.4738], ["C", 0.0, 0.8333, 0.4738], ["C", 0.0, 0.3333, 0.4738], ["Si", 0.1667, 0.6667, 0.4327], ["Si", 0.3333, 0.0, 0.4327], ["Si", 0.1667, 0.1667, 0.4327], ["Si", 0.3333, 0.5, 0.4327], ["Si", 0.5, 0.8333, 0.4327], ["Si", 0.5, 0.3333, 0.4327], ["Si", 0.6667, 0.6667, 0.4327], ["Si", 0.8333, 0.0, 0.4327], ["Si", 0.6667, 0.1667, 0.4327], ["Si", 0.8333, 0.5, 0.4327], ["Si", 0.0, 0.8333, 0.4327], ["Si", 0.0, 0.3333, 0.4327], ["C", 1.0, 0.5, 0.4191], ["C", 0.1667, 0.8333, 0.4191], ["C", 0.0, 0.0, 0.4191], ["C", 0.1667, 0.3333, 0.4191], ["C", 0.3333, 0.6667, 0.4191], ["C", 0.3333, 0.1667, 0.4191], ["C", 0.5, 0.5, 0.4191], ["C", 0.6667, 0.8333, 0.4191], ["C", 0.5, 1.0, 0.4191], ["C", 0.6667, 0.3333, 0.4191], ["C", 0.8333, 0.6667, 0.4191], ["C", 0.8333, 0.1667, 0.4191], ["Si", 1.0, 0.5, 0.3778], ["Si", 0.1667, 0.8333, 0.3778], ["Si", 0.0, 0.0, 0.3778], ["Si", 0.1667, 0.3333, 0.3778], ["Si", 0.3333, 0.6667, 0.3778], ["Si", 0.3333, 0.1667, 0.3778], ["Si", 0.5, 0.5, 0.3778], ["Si", 0.6667, 0.8333, 0.3778], ["Si", 0.5, 1.0, 0.3778], ["Si", 0.6667, 0.3333, 0.3778], ["Si", 0.8333, 0.6667, 0.3778], ["Si", 0.8333, 0.1667, 0.3778], ["C", 0.1667, 0.6667, 0.364], ["C", 0.3333, 0.0, 0.364], ["C", 0.1667, 0.1667, 0.364], ["C", 0.3333, 0.5, 0.364], ["C", 0.5, 0.8333, 0.364], ["C", 0.5, 0.3333, 0.364], ["C", 0.6667, 0.6667, 0.364], ["C", 0.8333, 0.0, 0.364], ["C", 0.6667, 0.1667, 0.364], ["C", 0.8333, 0.5, 0.364], ["C", 0.0, 0.8333, 0.364], ["C", 0.0, 0.3333, 0.364], ["H", 0.1667, 0.6667, 0.3407], ["H", 0.3333, 0.0, 0.3407], ["H", 0.1667, 0.1667, 0.3407], ["H", 0.3333, 0.5, 0.3407], ["H", 0.5, 0.8333, 0.3407], ["H", 0.5, 0.3333, 0.3407], ["H", 0.6667, 0.6667, 0.3407], ["H", 0.8333, 0.0, 0.3407], ["H", 0.6667, 0.1667, 0.3407], ["H", 0.8333, 0.5, 0.3407], ["H", 0.0, 0.8333, 0.3407], ["H", 0.0, 0.3333, 0.3407], ["Si", 0.0004, 0.5033, 0.9996], ["Si", 0.1658, 0.8343, 1.0], ["Si", 0.0003, 0.0031, 0.9996], ["Si", 0.1652, 0.3341, 0.0002], ["Si", 0.3352, 0.6706, 0.0001], ["Si", 0.3342, 0.1715, 0.0003], ["Si", 0.5004, 0.5038, 0.0005], ["Si", 0.6686, 0.8373, 0.0005], ["Si", 0.5019, 0.004, 0.9997], ["Si", 0.6663, 0.3333, 0.9994], ["Si", 0.8343, 0.6674, 0.9994], ["Si", 0.8322, 0.1677, 0.0001], ["C", 0.1677, 0.6691, 0.0136], ["C", 0.3334, 0.0029, 0.013], ["C", 0.1667, 0.1689, 0.0137], ["C", 0.3323, 0.5016, 0.0134], ["C", 0.501, 0.8367, 0.0136], ["C", 0.5009, 0.3369, 0.0134], ["C", 0.6679, 0.6688, 0.0133], ["C", 0.8348, 0.0025, 0.0137], ["C", 0.6671, 0.1681, 0.0138], ["C", 0.833, 0.5005, 0.0132], ["C", 0.0, 0.8359, 0.0131], ["C", 0.9998, 0.3357, 0.0131], ["Si", 0.1668, 0.6671, 0.0547], ["Si", 0.3332, 0.0004, 0.0546], ["Si", 0.1665, 0.1669, 0.0549], ["Si", 0.3328, 0.5001, 0.0548], ["Si", 0.5, 0.8341, 0.0548], ["Si", 0.5002, 0.334, 0.0547], ["Si", 0.667, 0.6667, 0.0547], ["Si", 0.8336, 0.0003, 0.0548], ["Si", 0.6668, 0.1667, 0.0547], ["Si", 0.8331, 0.4997, 0.0545], ["Si", 0.9999, 0.8338, 0.0545], ["Si", 0.9999, 0.3338, 0.0546], ["C", 0.1667, 0.5, 0.0685], ["C", 0.3333, 0.8333, 0.0685], ["C", 0.1667, 1.0, 0.0685], ["C", 0.3333, 0.3333, 0.0685], ["C", 0.5, 0.6667, 0.0685], ["C", 0.5, 0.1667, 0.0685], ["C", 0.6667, 0.5, 0.0685], ["C", 0.8333, 0.8333, 0.0685], ["C", 0.6667, 1.0, 0.0685], ["C", 0.8333, 0.3333, 0.0685], ["C", 0.0, 0.6667, 0.0685], ["C", 0.0, 0.1667, 0.0685], ["Si", 0.1667, 0.5, 0.1098], ["Si", 0.3333, 0.8333, 0.1098], ["Si", 0.1667, 1.0, 0.1098], ["Si", 0.3333, 0.3333, 0.1098], ["Si", 0.5, 0.6667, 0.1098], ["Si", 0.5, 0.1667, 0.1098], ["Si", 0.6667, 0.5, 0.1098], ["Si", 0.8333, 0.8333, 0.1098], ["Si", 0.6667, 1.0, 0.1098], ["Si", 0.8333, 0.3333, 0.1098], ["Si", 0.0, 0.6667, 0.1098], ["Si", 0.0, 0.1667, 0.1098], ["C", 0.1667, 0.6667, 0.1235], ["C", 0.3333, 0.0, 0.1235], ["C", 0.1667, 0.1667, 0.1235], ["C", 0.3333, 0.5, 0.1235], ["C", 0.5, 0.8333, 0.1235], ["C", 0.5, 0.3333, 0.1235], ["C", 0.6667, 0.6667, 0.1235], ["C", 0.8333, 0.0, 0.1235], ["C", 0.6667, 0.1667, 0.1235], ["C", 0.8333, 0.5, 0.1235], ["C", 0.0, 0.8333, 0.1235], ["C", 0.0, 0.3333, 0.1235], ["Si", 0.1667, 0.6667, 0.1646], ["Si", 0.3333, 0.0, 0.1646], ["Si", 0.1667, 0.1667, 0.1646], ["Si", 0.3333, 0.5, 0.1646], ["Si", 0.5, 0.8333, 0.1646], ["Si", 0.5, 0.3333, 0.1646], ["Si", 0.6667, 0.6667, 0.1646], ["Si", 0.8333, 0.0, 0.1646], ["Si", 0.6667, 0.1667, 0.1646], ["Si", 0.8333, 0.5, 0.1646], ["Si", 0.0, 0.8333, 0.1646], ["Si", 0.0, 0.3333, 0.1646], ["C", 1.0, 0.5, 0.1782], ["C", 0.1667, 0.8333, 0.1782], ["C", 0.0, 0.0, 0.1782], ["C", 0.1667, 0.3333, 0.1782], ["C", 0.3333, 0.6667, 0.1782], ["C", 0.3333, 0.1667, 0.1782], ["C", 0.5, 0.5, 0.1782], ["C", 0.6667, 0.8333, 0.1782], ["C", 0.5, 1.0, 0.1782], ["C", 0.6667, 0.3333, 0.1782], ["C", 0.8333, 0.6667, 0.1782], ["C", 0.8333, 0.1667, 0.1782], ["Si", 1.0, 0.5, 0.2195], ["Si", 0.1667, 0.8333, 0.2195], ["Si", 0.0, 0.0, 0.2195], ["Si", 0.1667, 0.3333, 0.2195], ["Si", 0.3333, 0.6667, 0.2195], ["Si", 0.3333, 0.1667, 0.2195], ["Si", 0.5, 0.5, 0.2195], ["Si", 0.6667, 0.8333, 0.2195], ["Si", 0.5, 1.0, 0.2195], ["Si", 0.6667, 0.3333, 0.2195], ["Si", 0.8333, 0.6667, 0.2195], ["Si", 0.8333, 0.1667, 0.2195], ["C", 0.1667, 0.6667, 0.2333], ["C", 0.3333, 0.0, 0.2333], ["C", 0.1667, 0.1667, 0.2333], ["C", 0.3333, 0.5, 0.2333], ["C", 0.5, 0.8333, 0.2333], ["C", 0.5, 0.3333, 0.2333], ["C", 0.6667, 0.6667, 0.2333], ["C", 0.8333, 0.0, 0.2333], ["C", 0.6667, 0.1667, 0.2333], ["C", 0.8333, 0.5, 0.2333], ["C", 0.0, 0.8333, 0.2333], ["C", 0.0, 0.3333, 0.2333], ["H", 0.1667, 0.6667, 0.2566], ["H", 0.3333, 0.0, 0.2566], ["H", 0.1667, 0.1667, 0.2566], ["H", 0.3333, 0.5, 0.2566], ["H", 0.5, 0.8333, 0.2566], ["H", 0.5, 0.3333, 0.2566], ["H", 0.6667, 0.6667, 0.2566], ["H", 0.8333, 0.0, 0.2566], ["H", 0.6667, 0.1667, 0.2566], ["H", 0.8333, 0.5, 0.2566], ["H", 0.0, 0.8333, 0.2566], ["H", 0.0, 0.3333, 0.2566], ["O", 0.1727, 0.3133, 0.6335], ["O", 0.482, 0.9885, 0.6335], ["O", 0.1857, 0.2916, 0.8326], ["Hf", 0.0784, 0.1834, 0.8745], ["O", 0.3493, 0.2749, 0.7874], ["O", 0.8455, 0.6657, 0.964], ["O", 0.0192, 0.6608, 0.7407], ["O", 0.905, 0.0281, 0.8973], ["Hf", 0.3463, 0.3457, 0.9354], ["O", 0.793, 0.6656, 0.8596], ["Mg", 0.8599, 0.8223, 0.8903], ["O", 0.6831, 0.373, 0.8591], ["Hf", 0.9637, 0.1492, 0.9357], ["O", 0.0107, 0.0184, 0.9634], ["Hf", 0.9913, 0.1501, 0.6612], ["O", 0.0113, 0.5161, 0.9637], ["Hf", 0.5775, 0.3627, 0.7711], ["O", 0.6066, 0.4713, 0.7338], ["O", 0.8532, 0.5069, 0.9059], ["Mg", 0.8355, 0.6053, 0.7178], ["O", 0.6564, 0.8257, 0.6335], ["O", 0.2917, 0.8391, 0.8652], ["O", 0.0208, 0.3247, 0.9105], ["O", 0.666, 0.1654, 0.6897], ["O", 0.462, 0.4809, 0.8657], ["O", 0.3408, 0.6752, 0.964], ["Hf", 0.5625, 0.0345, 0.7232], ["O", 0.9369, 0.8803, 0.7447], ["O", 0.597, 0.4765, 0.8086], ["O", 0.3864, 0.8322, 0.7418], ["O", 0.7815, 0.4277, 0.7826], ["O", 0.4076, 0.9158, 0.689], ["Mg", 0.1794, 0.4526, 0.702], ["Hf", 0.2226, 0.3572, 0.7703], ["Hf", 0.2173, 0.7949, 0.7157], ["O", 0.1453, 0.0523, 0.8595], ["O", 0.3372, 0.5178, 0.9169], ["O", 0.1499, 0.2164, 0.7384], ["Hf", 0.7979, 0.55, 0.8245], ["O", 0.1679, 0.6255, 0.6916], ["Mg", 0.6746, 0.6794, 0.6574], ["O", 0.9141, 0.0157, 0.6955], ["O", 0.8418, 0.1682, 0.6338], ["O", 0.1732, 0.1848, 0.9149], ["Hf", 0.3501, 0.3283, 0.6593], ["Hf", 0.4313, 0.7109, 0.77], ["O", 0.9009, 0.7276, 0.8007], ["Hf", 0.7549, 0.8546, 0.7204], ["Mg", 0.2092, 0.9437, 0.8847], ["Mg", 0.1559, 0.4929, 0.9401], ["O", 0.6876, 0.1891, 0.9044], ["O", 0.5566, 0.1947, 0.7447], ["Hf", 0.8197, 0.3295, 0.6635], ["Hf", 0.544, 0.1741, 0.9327], ["O", 0.0452, 0.3638, 0.7844], ["O", 0.6775, 0.3241, 0.6333], ["Hf", 0.0823, 0.4176, 0.8272], ["Mg", 0.5049, 0.8274, 0.6585], ["Hf", 0.3094, 0.6792, 0.8863], ["Mg", 0.3382, 0.845, 0.9411], ["O", 0.4982, 0.0078, 0.9638], ["Mg", 0.1593, 0.6453, 0.6503], ["Mg", 0.9785, 0.4971, 0.7693], ["Hf", 0.2723, 0.7976, 0.8215], ["Hf", 0.8358, 0.346, 0.8801], ["O", 0.9505, 0.2602, 0.8559], ["O", 0.2456, 0.595, 0.8456], ["O", 0.5846, 0.7543, 0.6915], ["O", 0.5062, 0.3352, 0.9153], ["O", 0.667, 0.8363, 0.9651], ["O", 0.2084, 0.9577, 0.7417], ["O", 0.0335, 0.8381, 0.9112], ["O", 0.7136, 0.0048, 0.7365], ["O", 0.2951, 0.524, 0.7416], ["Hf", 0.1019, 0.0389, 0.7174], ["O", 0.3318, 0.1815, 0.964], ["O", 0.3271, 0.1559, 0.6302], ["O", 0.8228, 0.7371, 0.6911], ["O", 0.1622, 0.3306, 0.9633], ["O", 0.7984, 0.4514, 0.6923], ["O", 0.3577, 0.46, 0.6886], ["O", 0.6755, 0.6783, 0.911], ["O", 0.4754, 0.8103, 0.9111], ["O", 0.2118, 0.9401, 0.8061], ["O", 0.4895, 0.5094, 0.9641], ["O", 0.1334, 0.666, 0.7915], ["Mg", 0.6035, 0.3135, 0.7066], ["O", 0.1545, 0.9082, 0.6864], ["Hf", 0.9769, 0.6545, 0.935], ["Mg", 0.489, 0.5719, 0.7186], ["O", 0.17, 0.6608, 0.9159], ["O", 0.1688, 0.8341, 0.6341], ["O", 0.1634, 0.8321, 0.9637], ["O", 0.435, 0.2173, 0.6813], ["O", 0.655, 0.3173, 0.9643], ["Hf", 0.347, 0.0236, 0.66], ["Hf", 0.0599, 0.8183, 0.7736], ["Hf", 0.5366, 0.6963, 0.9365], ["O", 0.3415, 0.0156, 0.9185], ["O", 0.5971, 0.7158, 0.7511], ["O", 0.9868, 0.4888, 0.6336], ["O", 0.4511, 0.8408, 0.8035], ["O", 0.8365, 0.1632, 0.9644], ["O", 0.5074, 0.4955, 0.634], ["Hf", 0.6301, 0.5007, 0.8841], ["O", 0.3382, 0.676, 0.634], ["O", 0.3471, 0.5362, 0.7965], ["Mg", 0.9817, 0.824, 0.6577], ["O", 0.9942, 0.9927, 0.6333], ["Mg", 0.4159, 0.4506, 0.8254], ["Mg", 0.167, 0.0009, 0.941], ["Mg", 0.2283, 0.1244, 0.8198], ["O", 0.9948, 0.3177, 0.6818], ["O", 0.1705, 0.1672, 0.6798], ["O", 0.8315, 0.6757, 0.6331], ["O", 0.9462, 0.4886, 0.8398]]}, "definitions": "The barrier for holes is the channel's valence edge less the insulator's, and that for electrons is the insulator's conduction edge less the channel's. By our own rule, the glass's valence edge passes over one filled level for every 20 anions, which in oxides usually puts it 0.2 to 0.7 eV under the highest, and with nitrogen can put it further. Its conduction edge passes over up to as many empty levels that are spread over fewer than ten atoms.", "run_times": ["r²SCAN and HSE06 on the channel's crystal (8 atoms): 8 s on 16 vCPUs (Intel Xeon).", "melt, quench and vibrations of the glass with PET-MAD, 6 runs (104 atoms): 1,534 to 2,556 s each on 4 vCPUs (AMD EPYC).", "r²SCAN relaxation of the glass in the DFT code, 6 runs (104 atoms): 89 to 651 s each on 16 vCPUs (AMD EPYC, Intel Xeon).", "levels of the glass in the DFT code, once with HSE06 and twice with dielectric-dependent PBE0, 6 runs (104 atoms): 507 to 1,567 s each on 16 vCPUs (AMD EPYC, Intel Xeon).", "melt and quench of the insulator on the channel with PET-MAD, 10 runs (284 atoms): 724 to 2,176 s each on 16 vCPUs (AMD EPYC, Intel Xeon).", "r²SCAN relaxation of the stack in the DFT code, 10 runs (380 atoms): 258 to 568 s each on 16 vCPUs (AMD EPYC, Intel Xeon)."]}